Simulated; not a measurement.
{"formula": "BiFeO3", "space_group": "Pnma", "property": "relaxed structure and formation energy", "method": {"name": "r²SCAN+U (U = 2.5 eV on Fe)", "program": "dft", "known_error": "On oxides and halides with a U in our tests, it missed measured formation enthalpies by 0.03 eV per atom and volumes by 1% on average. Its competing phases and elements may have used any of our builds. Put on one zero, their energies agreed within 0.13 meV per atom in nine of ten, but about one magnetic run in fifty ended in another state."}, "notes": ["A learned potential took the relaxation's first steps, and DFT finished it. No distortion of lower symmetry was looked for, except any that an order of spins or orbitals brings, so the crystal may be unstable against one.", "The values with spin–orbit coupling rest on a further run, with no atom moved and the spins started along c. All the others leave it out. In our tests on four compounds of Pb, formation energies lay 0.12 eV per atom below measured enthalpies on average without the coupling, and 0.03 below with it.", "The hull is built from a list of measured and predicted phases of these elements, in the same method. Most of those were relaxed by a learned potential and then loosely by DFT, which in a few left the potential's cell as it was.", "The energies of the metals with a U, and of O₂, F₂ and Cl₂, each have a shift that is fitted to measured formation enthalpies.", "A label such as O1 counts that element's sites, in the structure's order.", "The formation energy is relative to rhombohedral Bi, Fe's fitted energy and O₂'s fitted energy.", "A real form can lie above another if it is made at high pressure or temperature. DFT can also misrank two forms, as r²SCAN puts rutile above anatase, and hcp Co above bcc.", "In our tests on oxides, the gap in r²SCAN with a U missed measured ones by 0.5 eV on average, and was about as often too wide as too narrow.", "With spin–orbit coupling a gap in r²SCAN+U is usually too narrow, so it needn't be nearer the real one than the gap without.", "r²SCAN+U can choose the wrong magnetic order, or give one to a crystal that really has none."], "structure": {"cell": {"a": 5.664, "b": 7.81, "c": 5.436}, "sites": [["Bi", "4c", 0.0484, 0.25, 0.4916], ["Fe", "4a", 0, 0, 0], ["O", "4c", 0.4719, 0.25, 0.5961], ["O", "8d", 0.1989, 0.5461, 0.6945]], "relaxed_in": "r²SCAN+U (U = 2.5 eV on Fe)", "before_relaxation": {"source": "a calculated one from the Materials Project", "space_group": "Pnma", "cell": {"a": 5.676, "b": 7.797, "c": 5.436}, "sites": [["Bi", "4c", 0.0528, 0.25, 0.4896], ["Fe", "4a", 0, 0, 0], ["O", "4c", 0.4707, 0.25, 0.6006], ["O", "8d", 0.1973, 0.5484, 0.6927]]}}, "values": {"formation_energy_eV_per_atom": -1.515, "energy_above_hull_meV_per_atom": 23, "band_gap_eV": 2.21, "gap_is_direct": false, "least_direct_gap_eV": 2.25, "density_g_per_cm3": 8.64, "volume_Å3_per_atom": 12.02, "magnetic_order": "antiferromagnetic", "kind_of_order_is_decided_in_this_method": true, "net_moment_μB_per_formula_unit": 0.0, "formation_energy_with_spin_orbit_eV_per_atom": -1.415, "band_gap_with_spin_orbit_eV": 2.06, "dimensions_of_bonding": 3, "is_polar": false, "nearest_neighbours_Å": {"Fe–O": 2.03, "Bi–O": 2.28}, "neighbours": {"Bi": "8 O at 2.28 to 2.70 Å [2 more O at 3.22 to 3.31 Å]", "Fe": "6 O (2 at 2.03 and 4 at 2.04 Å) [FeO₆ octahedron]", "O1": "2 Fe at 2.03 Å (149° apart) and 2 Bi at 2.28 and 2.46 Å", "O2": "2 Fe at 2.04 Å (149° apart) and 3 Bi (1 at 2.35, 1 at 2.68 and 1 at 2.70 Å)"}, "shortest_distances_of_other_pairs_Å": {"Bi–Fe": 3.22, "Bi–Bi": 3.86, "Fe–Fe": 3.91}, "lowest_mixture_of_other_formulas": [{"formula": "Bi2O3", "space_group": "P2_1/c", "share_of_atoms": 0.5, "formation_energy_eV_per_atom": -1.373, "structure_is_from": "the Materials Project"}, {"formula": "Fe2O3", "space_group": "R-3c", "share_of_atoms": 0.5, "formation_energy_eV_per_atom": -1.703, "structure_is_from": "the Materials Project"}], "energy_above_that_mixture_meV_per_atom": 23}, "measured": ["Measured on BiFeO3 (R3c): density 8.31 g/cm³ (polycrystal, pycnometer).", "Measured on BiFeO3 (phase not stated): density 8.38 g/cm³ (ceramic, X-ray density, nominal composition, minor impurity phases present, X-ray diffraction).", "Measured on BiFeO3 (rhombohedral R3c): density 8.33 g/cm³ (powder, X-ray density, XRD Rietveld).", "Measured on BiFeO3 (perovskite): saturation moment per atom 0.01 μB (in a saturating field, 5 K, weak ferromagnetism of canted antiferromagnet, epitaxial film, SQUID magnetometry).", "Measured on FeBiO3 (R3c): volume 12.40 Å³/atom (10 K, diffraction).", "Measured on FeBiO3 (R3c): volume 12.36 Å³/atom (296 K, diffraction)."], "notes_on_the_results": {"notes": ["Through its 8 O, Bi shares faces with 2 Fe, edges with 4 Bi and 4 Fe, and corners with 6 Bi and 2 Fe. Through its 6 O, Fe shares faces with 2 Bi, edges with 4 Bi, and corners with 2 Bi and 6 Fe (Fe–O–Fe 149°).", "Another structure of this formula, a measured one (COD 2102909) in space group R3c, lies 19 meV per atom below the crystal. That structure has a formation energy of −1.534 eV per atom and 12.5 Å³ per atom, and is listed with 10 atoms in its primitive cell. On its own mesh of k-points, that structure's gap is 2.6 eV in r²SCAN+U (a full calculation may find another magnetic order, and a gap that differs by about 1 eV).", "The relaxed crystal is itself among the listed phases, one from the Materials Project, and the Materials Project or the COD lists a sample in its space group.", "Occupations of the d shells' natural orbitals, out of 1 for each spin, with U = 2.5 eV on Fe: Fe, majority 1.00 × 3, 0.99 × 2 and minority 0.27 × 2, 0.10, 0.09 × 2.", "The band gap is indirect, from a point near k = (0.39, 0, 0.09) to the zone-boundary point k = (0, 0.5, 0.5). The least direct gap lies at the zone-boundary point k = (0, 0.5, 0.5). Here k is in the reciprocal axes of the conventional cell."]}, "run_times": {"relaxation_and_ground_state": ["r²SCAN+U single point, 14 runs: from 5 s (20 atoms, 36 k-points, light settings) to 20 s (40 atoms, 18 k-points, spin-polarised, light settings) on 4 vCPUs (AMD EPYC), summing to 2.8 min.", "r²SCAN+U single point, 13 runs (spin-polarised): from 7 s (20 atoms, 36 k-points, light settings) to 16 s (20 atoms, 180 k-points) on 16 vCPUs (AMD EPYC), summing to 2.9 min.", "r²SCAN+U relaxation, 2 runs (20 atoms, 36 k-points, spin-polarised): 12 s (7 steps) and 13 s (8 steps) on 16 vCPUs (AMD EPYC).", "r²SCAN+U single point with band energies, 5 runs (20 atoms, 180 k-points, spin-polarised): from 11 s (bands at 17 k-points) to 19 s (bands at 40 k-points) on 16 vCPUs (AMD EPYC), summing to 84 s.", "r²SCAN+U single point with band energies (20 atoms, 24 k-points, bands at 17 k-points, spin-polarised): 10 s on 16 vCPUs (AMD EPYC).", "r²SCAN+U+SOC single point with band energies, 2 runs (20 atoms, 24 k-points): 80 s (bands at 17 k-points) and 9.2 min (with a search for the band edges over many further k-points) on 16 vCPUs (AMD EPYC).", "Together these used 4.3 vCPU-hours."]}}